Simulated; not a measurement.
{"formula": "Fe5CoSi2", "space_group": "P-4m2", "property": "magnetocrystalline anisotropy and orbital moments", "method": {"name": "r²SCAN with spin–orbit coupling, in the projected form, by second variation, summed by tetrahedra, without the spins' canting", "program": "dft", "known_error": "On 20 ferromagnetic metals in our tests, given their measured structures and orders, it had the measured easy direction for 16 and the anisotropy constant within a factor of two for 10, but another order can reverse its sign. r²SCAN has no unique form for spins that can tilt. On 60 random magnets with small cells, in the DFT code but with smearing, older PAW data and coarser k-meshes, the spin–orbit part in its multicollinear form, which we trust less, differed from the projected form's by a median of 21%, and had the other sign for 6."}, "notes": ["The anisotropy is for 0 K, and includes the dipolar energy. We haven't tested the orbital moments against measurements.", "An element's sites are numbered as they come in the structure.", "The remaining notes are on the crystal's structure and ground state.", "r²SCAN puts the magnetic metals Cr, Fe and Co too low in energy beside many of their compounds, so one that has been made can seem unstable, most of all where that element is among its competing phases.", "r²SCAN can give a metal moments that are too large, or that the real one lacks, and can choose the wrong order."], "caution": "Some of these results are doubtful; see the notes after them.", "values": {"anisotropy_constant_MJ_per_m3": -0.052, "anisotropy_energy_meV_per_magnetic_atom": -0.0048, "easy_plane_at_right_angles_to": "c", "direction_is_clear_of_the_k_point_error": false, "spin_magnetisation_T": 1.61, "orbital_moments_μB": {"spins along c": {"Fe1": 0.044, "Fe2": 0.05, "Fe3": 0.031, "Fe4": 0.039, "Co": 0.035}, "spins along a": {"Fe1": 0.042, "Fe2": 0.052, "Fe3": 0.041, "Fe4": 0.04, "Co": 0.038}}}, "structure": {"cell": {"a": 3.98, "c": 5.56}, "sites": [["Fe", "1a", 0, 0, 0], ["Fe", "1b", 0.5, 0.5, 0], ["Fe", "1c", 0.5, 0.5, 0.5], ["Fe", "2g", 0, 0.5, 0.2495], ["Co", "1d", 0, 0, 0.5], ["Si", "2g", 0, 0.5, 0.7427]], "relaxed_in": "r²SCAN", "starting_structure": "a guess, made by putting other elements into another crystal's structure, and relaxing or resizing it with learned potentials"}, "ground_state": {"method": "r²SCAN", "program": "dft", "energy_above_hull_meV_per_atom": 11, "magnetic_order": "ferromagnetic"}, "notes_on_the_results": {"notes": ["Spin–orbit coupling is added to the collinear state by second variation. In r²SCAN the spin moments within atomic spheres are Fe1 2.08, Fe2 2.29, Fe3 1.92, Fe4 2.73, Co 1.17, Si −0.08 μB. The magnetic atoms are taken to be those of Fe1, Fe2, Fe3, Fe4 and Co.", "The spins come out lying in the plane at right angles to c. Along c they cost 0.0048 meV per magnetic atom more, so K = −0.052 MJ/m³, to within about 0.048 from the k-points and how they are summed. K is too near its error, so which direction is easier isn't settled.", "In meV per magnetic atom, the energy along a less that along c is made of −0.0007 from spin–orbit coupling in second variation with smearing, −0.0031 from removing the smearing and −0.0010 from the dipolar fields between the atoms (without a sample's shape). Half the change in each element's spin–orbit energy is Fe +0.0010, Co −0.0020, Si +0.0002. That splits what two elements cause together equally between them, and would add up to the first part if second order were exact. The shares leave out what removing the smearing adds, so they are at best a rough guide to which element causes the anisotropy.", "Orbital moments are means over a site's atoms, projected on orthogonalised (Löwdin) atomic orbitals, in second variation, and positive where parallel to the atom's spin.", "The anisotropy field 2|K|/M would be 0.082 T, but no field, magnetic hardness or energy product is given as a value, since K's sign isn't settled.", "The dipolar part is summed over the spin density of the run without spin–orbit coupling. It leaves out each atom's field on itself, taking an atom to be all the points that lie nearest to it.", "In its projected form, r²SCAN sees the spin density only along the direction that is being tested, so a tilt of the spins away from that direction has no exchange field. Symmetry lets the spins cant when they lie along some of these directions. The projected form leaves out the energy of that canting, which can exceed the whole anisotropy, and reverse its sign.", "The finest k-mesh has 13,500 points. The directions' energies are summed on it by tetrahedra, which have no smearing but converge more slowly with the k-mesh. The density, the spin and orbital moments and the elements' shares have a Gaussian smearing of 0.1 eV. The PAW data and the cutoff, of 561 eV, are the defaults of the DFT code."]}, "run_times": {"this_property": ["r²SCAN single point (8 atoms, 500 k-points, spin-polarised): 76 s on 4 vCPUs (Intel Xeon).", "NumPy and SciPy, dipolar sum over the spin density: 9 s on 4 vCPUs (Intel Xeon).", "r²SCAN single point with force-theorem magnetic anisotropy, continued from the converged state, 2 runs (8 atoms, 500 k-points, spin-polarised): 8.7 min (4,000-point k-mesh for the non-self-consistent bands) and 20 min (13,500-point k-mesh for the non-self-consistent bands) on 4 vCPUs (Intel Xeon).", "Together these used 2.0 vCPU-hours."]}}